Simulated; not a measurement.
{"formula": "Sc3ZrAs4", "space_group": "Cmmm", "property": "optical response and colour of a metal", "method": {"name": "r²SCAN", "program": "dft", "known_error": "In our tests on 21 metals, its reflectance near 633 nm missed the measured one by 4 percentage points in the median, but by 19 to 28 in copper, TiN and AuAl₂, and in an earlier test by 38 in VN."}, "notes": ["The spectrum is that of independent particles, without local fields or spin–orbit coupling. The free electrons' damping isn't calculated, but taken as 0.1 eV. The transitions between bands are smeared by 0.1 eV, and their lifetimes, which would smooth peaks and dips, are left out.", "A reflectance is a flat surface's at normal incidence, and the colour is that of its mirror reflection in daylight. They and ε are means over polarisations. The film is free-standing and has that mean ε, and the sunlight is AM1.5G. The sphere is far smaller than the wavelength, and a value for a range is a mean over photon energy.", "The lowest plasmon is taken as the first energy at which ε₁ rises through zero with an ε₂ under 2, or under 5 if that zero is sharp. The strongest peak of energy loss can lie far higher. Over 8 eV ε₁ often grazes zero, so the plasmon can be many eV wide, and another zero could have counted. Its energy hasn't been tested against measurement."], "structure": {"cell": {"a": 7.738, "b": 10.919, "c": 3.862}, "sites": [["Sc", "2a", 0, 0, 0], ["Sc", "4f", 0.25, 0.25, 0.5], ["Zr", "2b", 0.5, 0, 0], ["As", "4h", 0.2492, 0, 0.5], ["As", "4i", 0, 0.2498, 0]], "relaxed_in": "r²SCAN", "starting_structure": "a calculated one from the Alexandria database"}, "values": {"unscreened_plasma_energy_of_free_electrons_eV": 4.01, "least_unscreened_plasma_energy_over_polarisations_eV": 3.95, "polarisation_of_plasmon_and_onset": "none, as they are those of the mean ε", "lowest_plasmon_eV": 17.67, "interband_onset_eV": null, "reflectance_percent": {"450 nm": 42, "550 nm": 42, "633 nm": 38, "650 nm": 38}, "permittivity_at_633_nm": {"ε1": 10, "ε2": 11}, "interband_ε2": {"0.5 eV": 5.4, "0.75 eV": 6.1, "1 eV": 8.6, "1.25 eV": 8.5, "1.5 eV": 9.3, "2 eV": 11, "3 eV": 12, "5 eV": 9.9}, "colour_CIELAB": {"L*": 70, "a*": -2, "b*": -1, "C*": 3}, "sunlight_absorbed_by_an_opaque_piece_percent": 58, "daylight_through_a_10_nm_film_percent": 32, "width_of_hyperbolic_range_eV": 0.0, "absorption_of_a_small_sphere_in_water_um2_per_um3": {"400 to 700 nm": 12, "700 to 1350 nm": 7.6}, "mean_interband_ε2_from_800_to_2500_nm": 7.9}, "ground_state": {"method": "r²SCAN", "program": "dft", "energy_above_hull_meV_per_atom": 1, "magnetic_order": "none"}, "notes_on_the_results": {"notes": ["The free electrons' plasma energy is 4.01 eV (4.0 along a, 4.0 along b and 4.1 along c). The mean ε₁ first rises through zero at 0.93 eV, but with an ε₂ of 9.9 that is too damped to count as a plasmon. The lowest zero that is sharp, or has little loss, is the plasmon at 17.67 eV.", "Up to 8 eV, the mean ε₂ of the transitions between bands has local peaks of 14 at 2.6 eV and 7.1 at 7.1 eV. It is already over 1 at 0.3 eV, the lowest energy that is looked at, so no onset is given. A clear window, in which it stays under 1 just above the plasmon, is looked for only where the plasmon lies under 5 eV.", "Between 0.5 and 5 eV, a small sphere of it in water absorbs with its most prominent peak at 0.86 eV, where its cross-section for each volume is 9.5 μm² per μm³ and ε is −3.0 + 9.4i for the polarisation that absorbs most. By 5 eV that cross-section has risen further, to 52. The sphere's plasmon needs ε₁ near −3.5 and a small ε₂.", "From 6.79 eV to 6.93 eV, ε₁ is negative for one polarisation and positive for another, and that is the widest of several such stretches. But to count as hyperbolic it has to be larger in size than ε₂ in both, and no such range is 0.05 eV wide. Within that stretch it comes nearest at 6.84 eV, where ε is 0.12 + 6.2i along a, −0.09 + 6.3i along b and −0.24 + 6.0i along c."]}, "run_times": {"this_property": ["r²SCAN single point with independent-particle optics (8 atoms, 384 k-points, 68 empty bands, k·p interpolation between the k-points): 30 min on 4 vCPUs (AMD EPYC)."]}}